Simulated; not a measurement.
{"formula": "BaIn2Bi", "space_group": "P4/mmm", "property": "optical response and colour of a metal", "method": {"name": "r²SCAN+rVV10", "program": "dft", "known_error": "In our tests on 21 metals, its reflectance near 633 nm missed the measured one by 4 percentage points in the median, but by 19 to 28 in copper, TiN and AuAl₂, and in an earlier test by 38 in VN."}, "notes": ["The spectrum is that of independent particles, without local fields or spin–orbit coupling. The free electrons' damping isn't calculated, but taken as 0.1 eV. The transitions between bands are smeared by 0.1 eV, and their lifetimes, which would smooth peaks and dips, are left out.", "A reflectance is a flat surface's at normal incidence, and the colour is that of its mirror reflection in daylight. They and ε are means over polarisations. The film is free-standing and has that mean ε, and the sunlight is AM1.5G. The sphere is far smaller than the wavelength, and a value for a range is a mean over photon energy.", "The lowest plasmon is taken as the first energy at which ε₁ rises through zero with an ε₂ under 2, or under 5 if that zero is sharp. The strongest peak of energy loss can lie far higher. Over 8 eV ε₁ often grazes zero, so the plasmon can be many eV wide, and another zero could have counted. Its energy hasn't been tested against measurement."], "structure": {"cell": {"a": 4.945, "c": 5.197}, "sites": [["Ba", "1a", 0, 0, 0], ["In", "2e", 0, 0.5, 0.5], ["Bi", "1c", 0.5, 0.5, 0]], "relaxed_in": "r²SCAN+rVV10", "starting_structure": "a calculated one from the Alexandria database"}, "values": {"unscreened_plasma_energy_of_free_electrons_eV": 5.27, "least_unscreened_plasma_energy_over_polarisations_eV": 5.19, "polarisation_of_plasmon_and_onset": "none, as they are those of the mean ε", "lowest_plasmon_eV": 10.63, "interband_onset_eV": null, "reflectance_percent": {"450 nm": 67, "550 nm": 67, "633 nm": 69, "650 nm": 69}, "permittivity_at_633_nm": {"ε1": -13, "ε2": 17}, "interband_ε2": {"0.5 eV": 83, "0.75 eV": 72, "1 eV": 49, "1.25 eV": 27, "1.5 eV": 23, "2 eV": 16, "3 eV": 7.5, "5 eV": 4.5}, "plasmonic_quality_−ε1/ε2_at_633_nm": 0.76, "colour_CIELAB": {"L*": 86, "a*": 2, "b*": 0, "C*": 2}, "sunlight_absorbed_by_an_opaque_piece_percent": 28, "daylight_through_a_10_nm_film_percent": 27, "width_of_hyperbolic_range_eV": 0.0, "absorption_of_a_small_sphere_in_water_um2_per_um3": {"400 to 700 nm": 18, "700 to 1350 nm": 3.6}, "mean_interband_ε2_from_800_to_2500_nm": 49}, "ground_state": {"method": "r²SCAN+rVV10", "program": "dft", "energy_above_hull_meV_per_atom": 140, "magnetic_order": "none"}, "notes_on_the_results": {"notes": ["The free electrons' plasma energy is 5.27 eV (5.2 across c and 5.4 along c). With the transitions between bands, the lowest plasmon lies at 10.63 eV, where the mean ε₁ rises through zero and ε₂, with the free electrons' part, is 0.41.", "The mean ε₂ of the transitions between bands is already over 1 at 0.3 eV, the lowest energy that is looked at, so no onset is given. A clear window, in which it stays under 1 just above the plasmon, is looked for only where the plasmon lies under 5 eV.", "At 633 nm, depending on the polarisation, it reflects 67% across c and 72% along c, a contrast of 5 points.", "The absorption of a small sphere of it in water has no strong, clear peak between 0.5 and 5 eV, but rises to 106 μm² per μm³ by 5 eV. The sphere's plasmon needs ε₁ near −3.5 and a small ε₂.", "The remaining notes are on the crystal's structure and ground state.", "Another structure of this formula, one from Alexandria in space group Cmcm, lies 89 meV per atom below the crystal."]}, "run_times": {"this_property": ["r²SCAN+rVV10 single point with independent-particle optics (4 atoms, 490 k-points, 245-point k-mesh for the optics, 68 bands, k·p interpolation between the k-points): 30 s on 4 vCPUs (Intel Xeon)."]}}